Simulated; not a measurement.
{"formula": "Pb2ZrTiO6", "space_group": "I4mm", "property": "barrier to an ion's migration", "of": {"ion": "Pb", "charge": 2, "mechanism": "vacancy", "path": "the easiest"}, "method": {"name": "HSE06 in a supercell, on paths from nudged elastic bands in the learned potential PET-MAD", "program": "The DFT code, with UPET 0.3.1 and ASE 3.30 for the paths", "known_error": "In our tests on 21 barriers of charged defects in insulators, nearly all of them vacancies, HSE06 missed the measured one by 0.16 eV on average and was too low in 17, where r²SCAN missed by 0.13 eV."}, "notes": ["The barrier is the least energy, above the lowest form of one isolated vacancy, at which the hops that were found join into an endless path. The energy to make the vacancy, its binding to other defects, and zero-point motion are left out.", "The potential's own values and the size corrections come from structures that the learned potential PET-MAD relaxed and DFT didn't. The potential was trained on r²SCAN, and has no notion of charge.", "Each energy has its own size correction, for the strain between the defect and its periodic copies, which the potential finds in a cell of 320 atoms. By a sum over point charges, the charge's interaction with its copies makes the barrier too high by about 0.8 eV divided by the static permittivity, which wasn't calculated.", "HSE06 samples the supercell's whole zone with one special k-point.", "Fixed settings of the search for hops, unless a run says otherwise: BFGS relaxes the defect's forms to 0.015 eV/Å or for 150 steps, whichever comes first. A band starts with 5 to 9 images between its ends, and has springs of 1 eV/Å² and the improved tangent. FIRE moves it to 0.3 eV/Å or for 25 steps, and then, with its top image climbing and looser limits for the others, to 0.04 eV/Å or for 80 steps. A band that passes a resting place is split there. A top image that hasn't settled is then moved on its own, by BFGS. A hop is given up if its ends relax to other places, if over 0.12 eV/Å is left on its top image, or if an atom jumps over 2.2 Å between images. In a larger cell BFGS relaxes each form and saddle to 0.01 eV/Å or for 110 steps, with a saddle kept from moving along its band. Any band still running 120 minutes into the search is stopped, and so is any relaxation at 180 minutes.", "Fixed settings of DFT's correction of a hop: it takes up to 10 quasi-Newton steps, which start from the potential's force constants and move no atom over 0.2 Å. They end once the next is predicted to change the energy by under 0.02 eV, or 0.06 after the last that is allowed, and that change is added. A saddle whose first forces reach 0.15 eV/Å (rms) is also tested by a step off it, if any step is left. HSE06 takes its own such steps after the semilocal functional's, from that one's geometry and force constants wherever it has settled the cell.", "The values leave out spin–orbit coupling.", "The remaining notes are on the crystal's structure and ground state.", "The gap in r²SCAN is typically 20 to 30% too narrow, by our tests."], "caution": "Some of these results are doubtful; see the notes after them.", "structure": {"cell": {"a": 5.679, "c": 8.428}, "sites": [["Pb", "4b", 0, 0.5, 0], ["Zr", "2a", 0, 0, 0.2235], ["Ti", "2a", 0, 0, 0.7208], ["O", "2a", 0, 0, 0.4527], ["O", "2a", 0, 0, 0.9351], ["O", "8c", 0.2427, 0.2427, 0.6829]], "relaxed_in": "r²SCAN", "starting_structure": "an ordered model of a disordered alloy, made by putting other elements into a structure from the Materials Project or the Crystallography Open Database and relaxing it with the learned potential PET-OMat"}, "values": {"barrier_eV": 2.51, "path_crosses_the_crystal": "in the ab plane", "hops_calculated_in_DFT": [{"between": "two Pb sites", "length_Å": 4.02, "direction": "along ⟨110⟩", "saddle_above_the_lowest_form_eV": 2.51}], "neighbours_of_the_moving_ion": {"at_the_limiting_saddle": "4 O at 2.25 to 2.38 Å and 2 Ti at 3.11 to 3.16 Å", "nearest_other_atom_there": "Zr at 3.15 Å", "nearest_O_there_had_they_not_moved": "1.87 to 2.35 Å", "nearest_O_when_it_is_on_its_lattice_site": "8 at 2.53 to 2.89 Å"}, "size_correction_in_the_barrier_eV": -0.11, "by_the_learned_potential_alone": {"barrier_eV": 2.56, "energies_along_the_limiting_hop_without_size_correction_eV": [0.0, 0.16, 0.54, 1.67, 2.66, 1.72, 0.65, 0.15, 0.01], "limiting_hop_bows_by_Å": 0.4}}, "ground_state": {"method": "r²SCAN", "program": "dft", "energy_above_hull_meV_per_atom": 31, "magnetic_order": "none"}, "notes_on_the_results": {"notes": ["The supercell has 80 atoms and repeats every 11.4 Å, with the crystal's lattice held. The vacancy is made by removing Pb²⁺, against a uniform background charge, so no polaron goes with it. The lattice is r²SCAN's, and HSE06's own could give another barrier. The potential has no notion of charge, so its own energies may be those of another charge.", "In PET-MAD the perfect supercell is slightly unstable: relaxed from small random shifts, its atoms end up to 0.19 Å from their sites, and its energy falls by 0.7 meV per atom, or 0.05 eV in all. The hops are those of the distorted supercell, with one of each kind standing for the rest.", "For comparison, r²SCAN by the DFT code puts the limiting saddle 2.62 eV above the same form of the vacancy, with the same correction for the cell's size, where HSE06 has 2.51.", "On the vacancy as r²SCAN had relaxed it, HSE06 found forces of 0.14 eV/Å (rms), and took 1 step, which moved atoms by up to 0.05 Å. On the saddle as r²SCAN had relaxed it, HSE06 found forces of 0.14 eV/Å (rms), and took 1 step, which moved atoms by up to 0.07 Å.", "HSE06's barrier was sought only for the easiest path. In the semilocal functional, the easiest path takes 2.62 eV, and joining hops into one network in all three directions takes 3.53 eV, by a calculation that rests partly on structures which only the potential relaxed.", "In the supercell the potential has 2.66 eV for the saddle that limits its own easiest path, and on the same structures, with no atom moved, a second potential, PET-OMat, has 2.55 eV.", "The search follows a limited number of forms and hops, and can miss a lower path. Of 5 candidate hops, 2 were followed to a saddle.", "The remaining notes are on the crystal's structure and ground state.", "Another structure of this formula, one from the Materials Project in space group P4mm, lies 10 meV per atom below the crystal."]}, "run_times": {"this_property": ["HSE06 single point, 5 runs: from 14 s (10 atoms, 75 k-points) to 64 s (79 atoms, 1 k-point, charged cell) on 16 vCPUs (AMD EPYC), summing to 4.2 min.", "The learned potential PET-MAD, relaxations and nudged elastic bands for a vacancy's hops (79 atoms, at least 2 paths, minima and saddles relaxed again with 319 atoms): 5.2 min on 16 vCPUs (Intel Xeon).", "The learned potential PET-MAD, finite-difference Hessian to precondition DFT's steps, 2 runs (79 atoms): 2.1 min each on 4 vCPUs (AMD EPYC).", "r²SCAN single point, 4 runs (79 atoms, 1 k-point, charged cell): 23 to 32 s each on 4 vCPUs, summing to 1.8 min.", "Together these used 2.9 vCPU-hours."]}}